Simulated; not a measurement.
{"formula": "Ba2GeAs2", "space_group": "P2_1/c", "property": "point defect", "of": {"defect": "O on As's site", "site": ["As", "4e", 0.2363, 0.6003, 0.6637]}, "method": {"name": "HSE06 supercell at one k-point, with the atoms held where r²SCAN+rVV10 left them after a search in PBEsol, and corrected for its size", "program": "VASP 6.6.1, with our DFT code for the band gap and the permittivities, and pydefect 0.10.1 for the correction"}, "notes": ["Charges from +3 to −1 were calculated, in a supercell of 60 atoms whose images lie 9.7 Å apart. There, at one mean-value k-point, away from Γ, VASP relaxed 16 defect structures with PBEsol, and then, with r²SCAN+rVV10, the best at each charge that the defect held. A relaxation stops, often at its first step in the second functional, once it is predicted to gain under 4 meV more in the first or 8 meV in the second, and that gain is counted. One that runs out of steps may have up to 50 meV left. The size correction (after Kumagai and Oba) uses a static permittivity of 14.9 to 18.9 by axis. Of two sites it is on the one that is lowest at a charge of +1, by 0.04 eV in PBEsol. Its other charges were started only there, and on another site its levels may differ.", "Only the nearest neighbours are listed, so longer bonds may be left out."], "caution": "The crystal's structure or ground state is in some doubt; see the notes after the results.", "structure": {"cell": {"a": 8.743, "b": 9.69, "c": 7.662, "beta": 106.04}, "sites": [["Ba", "4e", 0.0034, 0.1418, 0.2577], ["Ba", "4e", 0.4824, 0.6625, 0.1022], ["Ge", "4e", 0.3604, 0.0318, 0.9756], ["As", "4e", 0.2363, 0.6003, 0.6637], ["As", "4e", 0.2436, 0.099, 0.6671]], "relaxed_in": "r²SCAN+rVV10", "starting_structure": "a calculated one from the Materials Project"}, "values": {"host_band_gap_eV": 0.91, "stable_charges": [1, -1], "transition_levels": [{"charges": "+1/-1", "above_valence_band_eV": 0.51, "below_conduction_band_eV": 0.4}]}, "ground_state": {"method": "r²SCAN+rVV10", "program": "our DFT code", "energy_above_hull_meV_per_atom": 0, "magnetic_order": "none"}, "notes_on_the_results": {"notes": ["VASP then ran HSE06 on three of the defect's structures and on the perfect cell, with the atoms held. Those are the states that were stable in r²SCAN or might become so, and the hybrid hasn't tested any other charge. The valence-band top is the perfect cell's highest level, moved by r²SCAN's step from its k-point to the true top, and the gap of 0.9 eV is HSE06's by our DFT code.", "As the Fermi level rises through the gap, the defect's charge goes from +1 to −1. (+1/−1) lies 0.51 eV above the valence-band top and 0.40 eV below the conduction-band bottom. It takes more than one electron at once (negative U), and there the charge 0 lies 0.16 eV higher.", "Counting from the valence-band top, the study from r²SCAN+rVV10's energies, in the same gap, has (+1/−1) at 0.40 eV.", "At a charge of +1, it has 1 Ge at 1.85 Å, where As had 1 Ge at 2.40 Å, and lies 0.8 Å off the site. At a charge of −1, it has 4 Ba at 2.54 to 2.68 Å, where As had 1 Ge at 2.40 Å (of which 1 Ge is now 3.53 Å away), and lies 1.1 Å off the site, and one Ba atom has moved 1.1 Å towards the defect's site.", "The remaining notes are on the crystal's structure and ground state.", "At its size, the gap in r²SCAN+rVV10 is typically 20 to 40% too narrow, by our tests, and can be under half the real one."], "on_the_method": {"known_error": "Twenty donors' levels were 0.13 eV from measured ones on average, but the eight deeper than 0.1 eV were 0.3 off and the worst 1.2."}}, "run_times": {"this_property": ["Our DFT code, r²SCAN single point (20 atoms, 16 k-points): 16 s on 4 vCPUs (AMD EPYC).", "Our DFT code, r²SCAN single point (20 atoms, 72 k-points): 14 s on 16 vCPUs (AMD EPYC).", "Our DFT code, r²SCAN single point with band energies, 3 runs (20 atoms, 40 k-points): from 13 s (bands at 29 k-points) to 34 s (bands at 99 k-points) on 16 vCPUs (AMD EPYC), summing to 62 s.", "Our DFT code, HSE06 single point with band energies (20 atoms, 24 k-points, bands at 3 k-points): 4.5 min on 32 vCPUs (AMD EPYC).", "Our DFT code, r²SCAN single point with band energies (20 atoms, 36 k-points, bands at 4 k-points): 10 s on 16 vCPUs (Intel Xeon).", "Our DFT code, r²SCAN DFPT Γ-point phonons, permittivity and Born charges with their ground state (20 atoms, 40 k-points, further k-points of its own for the field's response): 3.9 min on 16 vCPUs (AMD EPYC).", "pydefect, finite-size charge corrections, 27 runs: 2 to 4 s each on 4 vCPUs (AMD EPYC), summing to 62 s.", "Its runs, timed or not, include those on the perfect crystal, and the semilocal search for the defect's structures."]}}